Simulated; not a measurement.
{"formula": "Ca2Mg", "space_group": "I4/mmm", "property": "orbital make-up of the electronic states", "method": {"name": "r²SCAN, with Löwdin's projections of the states", "program": "our DFT code", "known_error": "In our tests on 61 crystals, our DFT code and VASP agreed within 0.05 eV on a centre and 1 point on a share nine times in ten, but another choice of orbitals often changes a share by 10 to 60% of itself, and typically moves a centre by 0.1 eV, or by 0.3 for an early metal's d and 0.7 for a metal's p."}, "notes": ["Our DFT code projects the states on free atoms' orbitals, made orthogonal by Löwdin's method, and our own script averages over energy, so counts and shares are approximate.", "Densities of states are of both spins, and are converged to about 5%, except beside narrow peaks and in dips. Those at the Fermi level are averaged over about 0.1 eV, so beside a steep edge they take in its tail.", "The rest of the states lies in shells that aren't named, such as most elements' outer s, or in no orbital, as between the atoms. Most metals' empty p shells aren't projected on, so their neighbours' counts and shares take in part of that weight.", "The empty d shell of Ca is projected on for the shares, and not for the counts.", "The d shell of Ca is wide enough to take in part of the neighbours' states, so its weight at the Fermi level can be too high."], "values": {"states_at_the_fermi_level_per_eV_per_atom": 0.94, "mean_states_per_eV_per_atom_in_ranges_from_the_fermi_level": {"−1.5 to 0 eV": 0.67, "−0.3 to 0 eV": 0.96, "0 to 0.3 eV": 0.9, "0 to 1.5 eV": 0.98}, "shares_at_the_fermi_level_percent": {"Ca 3d": 61, "the rest": 39}, "states_at_the_fermi_level_per_eV_per_atom_of_its_element": {"Ca 3d": 0.86}}, "structure": {"cell": {"a": 3.96, "c": 13.546}, "sites": [["Ca", "4e", 0, 0, 0.3529], ["Mg", "2a", 0, 0, 0]], "relaxed_in": "r²SCAN", "starting_structure": "a calculated one from the Materials Project"}, "ground_state": {"method": "r²SCAN", "program": "our DFT code", "energy_above_hull_meV_per_atom": 17, "magnetic_order": "none"}, "notes_on_the_results": {"notes": ["This analysis names no shell of its elements.", "Within 1.5 eV of the Fermi level the density of states, per eV and atom and averaged over about 0.1 eV, is highest (1.51) at +1.00 eV. It stays above half of that from +0.68 to +1.48 eV. Within 1.5 eV of the Fermi level it is lowest (0.47) at −1.20 eV.", "The remaining notes are on the crystal's structure and ground state.", "The crystal's relaxation began in space group C2/m with 6 atoms in the primitive cell, and ended within 0.03 Å of the higher symmetry of space group I4/mmm."]}, "run_times": {"this_property": ["Our DFT code, r²SCAN single point with density of states (3 atoms, 9×9×9 k-mesh, 17×17×17 k-mesh for the density of states): 29 s on 4 vCPUs (Intel Xeon)."]}}